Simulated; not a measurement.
{"formula": "ZnV3O(PO4)3", "space_group": "P2_1/m", "property": "effective masses", "method": {"name": "r²SCAN+U without spin–orbit coupling or phonons, as the bare bands' conductivity masses, averaged over each edge's carriers at 300 K", "program": "The DFT code and BoltzTraP2 26.3.1"}, "notes": ["A carrier's mass is the harmonic mean over directions.", "The distance to the next band is the least at one k-point, among the states within 0.1 eV of the edge.", "A density-of-states mass is that of one band with both spins which would hold as many carriers.", "The moments are held in their order, which a real crystal may have lost at 300 K. Another order, even of nearly the same energy, can halve or double a heavy mass.", "Values are capped at 50 mₑ. A heavier mass is only rough, and the interpolation's noise can make it far too light.", "These masses can depend strongly on the U, and with the same U two codes differed by a quarter in one of our tests. Real carriers in such a crystal may hop as small polarons, which are left out.", "Coordinates of k are in the reciprocal axes of the conventional cell.", "The remaining notes are on the crystal's structure and ground state.", "In our tests on oxides, the gap in r²SCAN with a U missed measured ones by 0.5 eV on average, and was about as often too wide as too narrow.", "r²SCAN+U can choose the wrong magnetic order, or give one to a crystal that really has none."], "caution": "Some of these results are doubtful; see the notes after them.", "values": {"electron_mass_mₑ": "over 50", "electron_masses_by_direction_mₑ": {"along a": 39, "along b": 50, "normal to the ab plane": "over 50"}, "electron_density_of_states_mass_mₑ": 14, "effective_density_of_conduction_states_at_300_K_per_cm3": 1.4e+21, "conduction_bottom_at": "zone-boundary point k = (0, 0, 0.5)", "distance_to_the_next_conduction_band_of_its_spin_eV": 0.0, "distance_to_the_conduction_bottom_of_the_other_spin_eV": 0.37, "hole_mass_mₑ": 5.9, "hole_masses_by_direction_mₑ": {"along b": 2.1, "along [101]": 39, "at 14° from [10−1]": "over 50"}, "hole_density_of_states_mass_mₑ": 5.1, "effective_density_of_valence_states_at_300_K_per_cm3": 2.9e+20, "valence_top_at": "zone-boundary point k = (0.5, 0, −0.5)", "distance_to_the_next_valence_band_of_its_spin_eV": 0.22, "distance_to_the_valence_top_of_the_other_spin_eV": 0.35}, "structure": {"cell": {"a": 7.55, "b": 6.409, "c": 9.812, "beta": 101.03}, "sites": [["Zn", "2e", 0.3768, 0.25, 0.8006], ["V", "2a", 0, 0, 0], ["V", "2e", 0.3501, 0.25, 0.2061], ["V", "2e", 0.7825, 0.25, 0.4227], ["P", "2e", 0.2188, 0.25, 0.5054], ["P", "2e", 0.6735, 0.25, 0.096], ["P", "2e", 0.7333, 0.25, 0.7571], ["O", "2e", 0.0277, 0.25, 0.4168], ["O", "2e", 0.1201, 0.25, 0.0985], ["O", "2e", 0.3493, 0.25, 0.4043], ["O", "2e", 0.4798, 0.25, 0.0104], ["O", "2e", 0.6257, 0.25, 0.2433], ["O", "2e", 0.7737, 0.25, 0.6117], ["O", "2e", 0.9147, 0.25, 0.8618], ["O", "4f", 0.2171, 0.5512, 0.9144], ["O", "4f", 0.2506, 0.0654, 0.6082], ["O", "4f", 0.3838, 0.5645, 0.2166]], "relaxed_in": "r²SCAN+U (U = 1 eV on V)", "starting_structure": "a calculated one from the Alexandria database"}, "ground_state": {"method": "r²SCAN+U", "program": "dft", "energy_above_hull_meV_per_atom": 70, "magnetic_order": "ferrimagnetic", "kind_of_order_is_decided_in_this_method": false}, "notes_on_the_results": {"notes": ["The conduction band comes within 0.02 eV of its bottom at Γ too.", "Electrons, whose edge lies at the zone-boundary point k = (0, 0, 0.5): 38.8 mₑ along a, 49.7 along b and 2600 normal to the ab plane, with a harmonic mean of 65. Their band comes within 0.02 eV of that edge at Γ, where the gap counts as direct. Their density-of-states mass, that of one band with both spins which would hold as many carriers as all their valleys do, is 14.3 mₑ. At the edge's own wavevector, the next band of its spin lies 0.10 eV higher. Among the states within 0.1 eV of the edge, that vertical distance falls to zero. The other spin's edge lies about 0.37 eV higher.", "The valence band comes within 0.02 eV of its top at Γ too.", "Holes, whose edge lies at the zone-boundary point k = (0.5, 0, −0.5): 2.08 mₑ along b, 39.2 along [101] and 1300 at 14° from [10−1], with a harmonic mean of 5.93. Their band comes within 0.02 eV of that edge at Γ, where the gap counts as direct. Their density-of-states mass, that of one band with both spins which would hold as many carriers as all their valleys do, is 5.09 mₑ. At the edge's own wavevector, the next band of its spin lies 0.29 eV lower. Among the states within 0.1 eV of the edge, that vertical distance falls to about 0.22 eV. The other spin's edge lies about 0.35 eV lower.", "The gap of these bands, 1.01 eV, is well under HSE06's, 2.56, but HSE06 can overstate the gaps of such compounds, so either may be the nearer.", "The remaining notes are on the crystal's structure and ground state.", "The magnetic order is undecided, since the lowest states are too close to rank with confidence."], "on_the_method": {"known_error": "We have no test on magnets or on bands as narrow as its electrons' and holes', whose masses depend strongly on the functional and the U, and whose real carriers often hop as small polarons."}}, "run_times": {"this_property": ["r²SCAN+U single point with band energies, 4 runs (40 atoms, 96 k-points, spin-polarised): from 89 s (bands at 39 k-points) to 4.6 min (bands at 320 k-points) on 16 vCPUs (Intel Xeon), summing to 14 min.", "BoltzTraP2, band interpolation and Boltzmann transport (40 atoms, 7 bands, 263 irreducible k-points): 4 s on 4 vCPUs (AMD EPYC).", "Together these used 3.7 vCPU-hours."]}}